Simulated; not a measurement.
{"material": "amorphous HfO₂", "defect": "interstitial Ru", "method": "These results are calculated by density functional theory, in the hybrid HSE06 unless a key names another functional. The film is modelled by 6 periodic cells, with no surface, which were chosen from 12 for a low energy and a wide gap. First the learned potential PET-MAD-S 1.6 quenched them from the melt at about 70 K/ps, with springs to keep hot anions from pairing. r²SCAN then aged each by keeping whichever of over 100 local disturbances lowered it, and r²SCAN+rVV10 relaxed it to zero stress. Plain r²SCAN then relaxed its atoms once more. Each site is a random hollow of a cell. The film only relaxes about the defect, and isn't melted or annealed with it, so an impurity that was there during growth may be bonded otherwise. The search can move the defect by a bond or more, and to another place at each charge. Our plane-wave PAW DFT code relaxed each charge at fixed volume and spin, first in r²SCAN (500 eV) from distorted starts and from the neighbouring charges' structures, and then in HSE06 (450 eV) from the best of those, at Γ. Spin–orbit coupling and zero-point motion are left out. Charged cells have Kumagai and Oba's correction, and vertical levels that of Gake et al., both in our own code, with the film's dielectric constants from perturbation theory in r²SCAN, at Γ in one to three of its cells. A carrier that is trapped away from the defect gets a point charge of its own, even in a neutral cell. With a distant carrier the correction is rough, and can be off by more than the error stated below.", "known_error": "In our tests, mostly on vacancies, H and main-group guests in oxides and nitrides, a site's thermodynamic level in HSE06 moved by 0.05 eV in VASP at the same structures (root mean square), by 0.2 in a cell four times as large, and by 0.2 with 60% more starts, which moved a mean of six sites by 0.1. Most hardly moved, and a few by 1 eV or more. Those starts moved HSE06's vertical levels by 0.4 eV, and formation energies in both HSE06 and r²SCAN by 0.2, apart from two sites in Si₃N₄. Where we compared them, HSE06's gaps of such cells lay from about 1.5 eV under measured ones (SiO₂ and AlN) to about 1 over (Nb₂O₅), so whether a level near an edge is in a real film's gap isn't settled.", "check_against_measurements": "In HSE06, eleven vertical levels in amorphous oxides were 0.9 eV from measured absorption, photoemission and detrapping energies (root mean square), which misses our bar of 0.6, though an absorption also has the attraction that these leave out. The error in a change was 1.2 eV, against 2.1 for predicting none. HSE06's thermodynamic levels in two silicate glasses failed against redox potentials in melts: under 80% of pairs were in order, and changes were worse than predicting none. A melt compensates each charge and these cells don't, and the errors follow the defect's charge, by about 1 eV for each unit.", "definitions": "A level is the Fermi level at which two relaxed charges are equal in energy, whatever barrier lies between them. A vertical level keeps the atoms of its first charge, and has no attraction between electron and hole. Each method's edges are its own highest filled and lowest empty levels of the same cell with nothing added. They can be tail states, and they and the film's own traps can lie on the miscoordinated atoms that a fast quench leaves. U is the level at which a charge gains an electron less that at which it loses one. It is given only at sites where every carrier is on or beside the defect, and the spin on the Ru changes in both steps with no bond between anions made or broken, so its mean needn't be the difference of the mean levels. A carrier counts as spread if under about half of it lies in a sphere of 15 atoms' volume. So small a cell can't hold a shallow, hydrogen-like state. A state with no unpaired electron is spin-restricted. Each method has its own state of each charge, which is the lowest that it found, except that one with a spread carrier has to be 0.7 eV lower to count, and one with a carrier trapped elsewhere 0.5 eV. Charges that weren't tried can be lower, as the film itself can trap further carriers. A bond is any contact within 0.45 Å of the covalent radii's sum that no third atom bridges at over 80°. But two cations, or two anions, that have two N or O neighbours in common count as bonded only if they share a filled orbital near the gap. Formation energies have the Fermi level at the method's own valence edge, and exchange atoms with hcp Ru. They leave out what the glass itself gained, where undoing the defect shows a gain. If the Ru held all the change, its formal valence would be the charge.", "charges_tried": ["+4", "+3", "+2", "+1", "0"], "charges_left_out_as_too_large_for_the_cell": ["+6", "+5"], "sites": 6, "levels": [{"charges": "+4/+3", "above_valence_edge_in_hse06_ev": {"mean": 1.32, "standard_deviation": 0.3, "sites": 6}, "below_conduction_edge_in_hse06_ev": {"mean": 4.3, "standard_deviation": 0.28, "sites": 6}, "above_valence_edge_by_site_in_hse06_ev": [1.31, 0.92, 1.07, 1.35, 1.55, 1.72], "above_valence_edge_in_r2scan_ev": {"mean": 0.74, "standard_deviation": 0.28, "sites": 6}}, {"charges": "+3/+2", "above_valence_edge_in_hse06_ev": {"mean": 2.03, "standard_deviation": 0.21, "sites": 6}, "below_conduction_edge_in_hse06_ev": {"mean": 3.58, "standard_deviation": 0.15, "sites": 6}, "above_valence_edge_by_site_in_hse06_ev": [2.09, 1.76, 2.36, 2.12, 1.94, 1.94], "above_valence_edge_in_r2scan_ev": {"mean": 1.39, "standard_deviation": 0.22, "sites": 6}}, {"charges": "+2/+1", "above_valence_edge_in_hse06_ev": {"mean": 3.22, "standard_deviation": 0.24, "sites": 6}, "below_conduction_edge_in_hse06_ev": {"mean": 2.4, "standard_deviation": 0.34, "sites": 6}, "above_valence_edge_by_site_in_hse06_ev": [3.47, 3.37, 2.8, 3.35, 3.06, 3.26], "above_valence_edge_in_r2scan_ev": {"mean": 2.39, "standard_deviation": 0.21, "sites": 6}}, {"charges": "+1/0", "above_valence_edge_in_hse06_ev": {"mean": 3.53, "standard_deviation": 0.17, "sites": 6}, "below_conduction_edge_in_hse06_ev": {"mean": 2.09, "standard_deviation": 0.23, "sites": 6}, "above_valence_edge_by_site_in_hse06_ev": [3.28, 3.74, 3.61, 3.6, 3.54, 3.39], "above_valence_edge_in_r2scan_ev": {"mean": 2.63, "standard_deviation": 0.19, "sites": 6}}, {"charges": "+2/0", "above_valence_edge_in_hse06_ev": {"mean": 3.37, "standard_deviation": 0.13, "sites": 6}, "below_conduction_edge_in_hse06_ev": {"mean": 2.24, "standard_deviation": 0.24, "sites": 6}, "above_valence_edge_by_site_in_hse06_ev": [3.38, 3.56, 3.21, 3.48, 3.3, 3.33], "above_valence_edge_in_r2scan_ev": {"mean": 2.51, "standard_deviation": 0.13, "sites": 6}}], "vertical_levels": [{"from_charge": "+4", "to_charge": "+3", "above_valence_edge_in_hse06_ev": {"mean": 2.44, "standard_deviation": 0.36, "sites": 6}, "below_conduction_edge_in_hse06_ev": {"mean": 3.18, "standard_deviation": 0.31, "sites": 6}, "above_valence_edge_by_site_in_hse06_ev": [2.29, 1.93, 2.55, 2.29, 2.57, 3.01]}, {"from_charge": "+3", "to_charge": "+4", "above_valence_edge_in_hse06_ev": {"mean": 0.26, "standard_deviation": 0.25, "sites": 6}, "below_conduction_edge_in_hse06_ev": {"mean": 5.36, "standard_deviation": 0.25, "sites": 6}, "above_valence_edge_by_site_in_hse06_ev": [0.33, -0.06, -0.04, 0.37, 0.44, 0.52], "notes_on_hse06": ["At 2 of the 6 sites it lies within the valence band."]}, {"from_charge": "+3", "to_charge": "+2", "above_valence_edge_in_hse06_ev": {"mean": 3.02, "standard_deviation": 0.22, "sites": 6}, "below_conduction_edge_in_hse06_ev": {"mean": 2.59, "standard_deviation": 0.19, "sites": 6}, "above_valence_edge_by_site_in_hse06_ev": [3.0, 2.69, 3.2, 3.05, 2.88, 3.32]}, {"from_charge": "+2", "to_charge": "+3", "above_valence_edge_in_hse06_ev": {"mean": 0.87, "standard_deviation": 0.32, "sites": 6}, "below_conduction_edge_in_hse06_ev": {"mean": 4.75, "standard_deviation": 0.39, "sites": 6}, "above_valence_edge_by_site_in_hse06_ev": [1.18, 0.84, 0.33, 1.2, 0.91, 0.75]}, {"from_charge": "+2", "to_charge": "+1", "above_valence_edge_in_hse06_ev": {"mean": 4.58, "standard_deviation": 0.71, "sites": 6}, "below_conduction_edge_in_hse06_ev": {"mean": 1.04, "standard_deviation": 0.77, "sites": 6}, "above_valence_edge_by_site_in_hse06_ev": [5.33, 5.01, 3.69, 4.92, 4.85, 3.68]}, {"from_charge": "+1", "to_charge": "+2", "above_valence_edge_in_hse06_ev": {"mean": 1.86, "standard_deviation": 0.19, "sites": 6}, "below_conduction_edge_in_hse06_ev": {"mean": 3.76, "standard_deviation": 0.23, "sites": 6}, "above_valence_edge_by_site_in_hse06_ev": [1.98, 1.69, 1.89, 2.18, 1.68, 1.75]}, {"from_charge": "+1", "to_charge": "0", "above_valence_edge_in_hse06_ev": {"mean": 4.82, "standard_deviation": 0.12, "sites": 5}, "below_conduction_edge_in_hse06_ev": {"mean": 0.81, "standard_deviation": 0.24, "sites": 5}, "above_valence_edge_by_site_in_hse06_ev": [4.76, 5.01, 4.71, null, 4.79, 4.81], "notes_on_hse06": ["At 1 of the 6 sites there is no value, as a carrier lay away from the defect, the orbital nearest the gap wasn't the defect's, the changed state wasn't found on it, or a calculation failed. The mean leaves such sites out."]}, {"from_charge": "0", "to_charge": "+1", "above_valence_edge_in_hse06_ev": {"mean": 2.31, "standard_deviation": 0.26, "sites": 6}, "below_conduction_edge_in_hse06_ev": {"mean": 3.3, "standard_deviation": 0.29, "sites": 6}, "above_valence_edge_by_site_in_hse06_ev": [2.26, 2.55, 2.4, 2.34, 2.51, 1.82]}], "u_by_charge_in_hse06_ev": {"+3": {"mean": 0.71, "standard_deviation": 0.38, "sites": 6}, "+2": {"mean": 1.19, "standard_deviation": 0.4, "sites": 6}, "+1": {"mean": 0.31, "standard_deviation": 0.33, "sites": 6}}, "states_in_hse06": [{"charge": "+4", "sites_by_where_its_carriers_lie": {"on or beside the defect": 6}, "sites_where_it_is_the_lowest_of_the_charges_tried_somewhere_in_the_gap": 6, "sites_by_unpaired_electrons": {"2": 6}, "sites_by_element_with_most_spin": {"Ru": 6}, "spin_on_the_added_Ru_where_the_state_has_unpaired_electrons": {"mean": 1.42, "standard_deviation": 0.09, "sites": 6}, "bonds_of_the_added_Ru": {"O": {"mean_number": 5.7, "mean_length_angstrom": 1.99}}, "formation_energy_in_r2scan_ev": {"mean": -3.41, "standard_deviation": 0.34, "sites": 6}}, {"charge": "+3", "sites_by_where_its_carriers_lie": {"on or beside the defect": 6}, "sites_where_it_is_the_lowest_of_the_charges_tried_somewhere_in_the_gap": 6, "sites_by_unpaired_electrons": {"1": 5, "3": 1}, "sites_by_element_with_most_spin": {"Ru": 6}, "spin_on_the_added_Ru_where_the_state_has_unpaired_electrons": {"mean": 1.06, "standard_deviation": 0.63, "sites": 6}, "bonds_of_the_added_Ru": {"O": {"mean_number": 5.7, "mean_length_angstrom": 2.06}}, "formation_energy_in_r2scan_ev": {"mean": -2.67, "standard_deviation": 0.25, "sites": 6}}, {"charge": "+2", "sites_by_where_its_carriers_lie": {"on or beside the defect": 6}, "sites_where_it_is_the_lowest_of_the_charges_tried_somewhere_in_the_gap": 6, "sites_by_unpaired_electrons": {"0": 4, "4": 1, "2": 1}, "sites_by_element_with_most_spin": {"Ru": 2}, "spin_on_the_added_Ru_where_the_state_has_unpaired_electrons": {"mean": 2.53, "standard_deviation": 1.13, "sites": 2}, "bonds_of_the_added_Ru": {"O": {"mean_number": 5.2, "mean_length_angstrom": 2.12}}, "formation_energy_in_r2scan_ev": {"mean": -1.27, "standard_deviation": 0.2, "sites": 6}}, {"charge": "+1", "sites_by_where_its_carriers_lie": {"on or beside the defect": 6}, "sites_where_it_is_the_lowest_of_the_charges_tried_somewhere_in_the_gap": 5, "sites_by_unpaired_electrons": {"1": 4, "3": 2}, "sites_by_element_with_most_spin": {"Ru": 6}, "spin_on_the_added_Ru_where_the_state_has_unpaired_electrons": {"mean": 1.44, "standard_deviation": 0.91, "sites": 6}, "bonds_of_the_added_Ru": {"O": {"mean_number": 4.5, "mean_length_angstrom": 2.2}, "Hf": {"mean_number": 0.2, "mean_length_angstrom": 2.71}}, "formation_energy_in_r2scan_ev": {"mean": 1.12, "standard_deviation": 0.34, "sites": 6}}, {"charge": "0", "sites_by_where_its_carriers_lie": {"on or beside the defect": 6}, "sites_where_it_is_the_lowest_of_the_charges_tried_somewhere_in_the_gap": 6, "sites_by_unpaired_electrons": {"0": 3, "2": 3}, "sites_by_element_with_most_spin": {"Ru": 3}, "spin_on_the_added_Ru_where_the_state_has_unpaired_electrons": {"mean": 1.8, "standard_deviation": 0.05, "sites": 3}, "bonds_of_the_added_Ru": {"O": {"mean_number": 3.7, "mean_length_angstrom": 2.15}, "Hf": {"mean_number": 0.8, "mean_length_angstrom": 2.75}}, "formation_energy_in_r2scan_ev": {"mean": 3.75, "standard_deviation": 0.36, "sites": 6}}], "film": {"cells": 6, "atoms_in_a_cell": {"Hf": 36, "O": 72}, "atoms_of_all_its_cells_by_number_of_bonds_in_r2scan": {"Hf": {"5": 4, "6": 77, "7": 113, "8": 20, "9": 2}, "O": {"2": 9, "3": 265, "4": 152, "5": 6}}, "density_in_r2scan_rvv10_g_per_cm3": 9.64, "static_dielectric_constant_in_r2scan": 19.14, "electronic_dielectric_constant_in_r2scan": 4.52, "gap_in_hse06_ev": 5.62, "gap_in_r2scan_ev": 4.49, "cells_found_to_trap_one_hole_stably_with_nothing_added_in_hse06": "6 of 6", "level_of_that_hole_above_valence_edge_in_hse06_ev": {"mean": 1.0, "standard_deviation": 0.14, "sites": 6}, "cells_found_to_trap_one_electron_stably_with_nothing_added_in_hse06": "5 of 5", "level_of_that_electron_above_valence_edge_in_hse06_ev": {"mean": 5.04, "standard_deviation": 0.13, "sites": 5}}, "run_times": ["a batch of r²SCAN relaxations in our DFT code, 195 runs (108 to 109 atoms): 16 to 1,024 s each on 16 vCPUs (AMD EPYC, Intel Xeon).", "a batch of HSE06 relaxations in our DFT code, 60 runs (108 to 109 atoms): 59 to 1,480 s each on 16 vCPUs (AMD EPYC, Intel Xeon).", "a batch of HSE06 single points in our DFT code, 6 runs (109 atoms): 996 to 1,498 s each on 16 vCPUs (AMD EPYC)."]}